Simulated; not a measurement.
{"formula": "Sr3Cu2Zn4", "space_group": "P-6m2", "property": "plasma frequency and Fermi velocity", "method": {"name": "r²SCAN", "program": "The DFT code and BoltzTraP2 26.3.1", "known_error": "In our tests on 28 metals, its plasma frequencies missed the measured ones by 13% in the median and were mostly too high, most of all in the magnets Fe and FeSn, at 1.7 and 2.6 times the measured."}, "notes": ["BoltzTraP2 interpolated the bands from 676 irreducible k-points. The sums over the Fermi surface are at 300 K, without spin–orbit coupling. The plasma frequency is Drude's, unscreened. All electrons are taken to have one mean free path λ, which isn't calculated. Correlations that make electrons heavier are left out."], "structure": {"cell": {"a": 4.373, "c": 26.327}, "sites": [["Sr", "2g", 0, 0, 0.0769], ["Sr", "2g", 0, 0, 0.2497], ["Sr", "2g", 0, 0, 0.414], ["Cu", "1c", "1/3", "2/3", 0], ["Cu", "1e", "2/3", "1/3", 0], ["Cu", "2h", "1/3", "2/3", 0.3321], ["Zn", "1d", "1/3", "2/3", 0.5], ["Zn", "1f", "2/3", "1/3", 0.5], ["Zn", "2h", "1/3", "2/3", 0.164], ["Zn", "2i", "2/3", "1/3", 0.1644], ["Zn", "2i", "2/3", "1/3", 0.332]], "relaxed_in": "r²SCAN", "starting_structure": "a calculated one from the Alexandria database"}, "values": {"plasma_frequency_eV": 4.89, "rms_fermi_velocity_1e5_m_per_s": 5.97, "resistivity_times_mean_free_path_1e-16_ohm_m2": 14.2, "lowest_plasma_frequency_eV": 3.39, "highest_plasma_frequency_eV": 5.49, "resistivity_times_mean_free_path_along_best_axis_1e-16_ohm_m2": 11.2, "resistivity_times_mean_free_path_along_worst_axis_1e-16_ohm_m2": 30.9}, "ground_state": {"method": "r²SCAN", "program": "dft", "energy_above_hull_meV_per_atom": 29, "magnetic_order": "none"}, "notes_on_the_results": {"notes": ["The plasma frequency is 5.49 eV in the ab plane and 3.39 along c, with a root mean square of 4.89. On their own k-mesh, these sums have 0.62 states per eV and atom at the Fermi level.", "The resistivity times λ is 11.2 × 10⁻¹⁶ Ω m² in the ab plane and 30.9 along c, with a harmonic mean of 14.2."]}, "run_times": {"this_property": ["r²SCAN single point with band energies, 9 runs (18 atoms, 162 k-points): from 30 s (bands at 32 k-points) to 2.7 min (bands at 320 k-points) on 16 vCPUs, summing to 13 min.", "BoltzTraP2, band interpolation and Boltzmann transport, 5 runs (18 atoms, 14 bands): from 11 s (32 irreducible k-points) to 17 s (676 irreducible k-points) on 4 vCPUs (Intel Xeon), summing to 66 s.", "Together these used 3.6 vCPU-hours."]}}